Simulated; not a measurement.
{"formula": "CrSiPO", "space_group": "P4/nmm", "property": "phonon spectrum", "method": {"name": "harmonic phonons by finite displacements in r²SCAN", "program": "Our DFT code for the forces and phonopy 4.13 for the interpolation, with our own scripts for the force constants and sums", "known_error": "In our tests of r²SCAN, 11 of 136 crystals with a measured structure had an imaginary mode, and in 7 crystals whose lowest mode was at 20i to 73i cm⁻¹, VASP's lay within 9 cm⁻¹ of it."}, "notes": ["The force constants are from frozen waves at 8 distinct wavevectors, on a superlattice that is at least 11 Å across. The softest waves were calculated again with more k-points.", "In its magnetic state the force constants repeat in a cell 2 times the primitive one, in which modes are counted.", "The electrons are smeared by 0.15 eV, which weakens any anomaly that comes from the Fermi surface.", "The modes are counted in a larger cell than the crystal's primitive one, and each wave holds several of the crystal's own. So Γ, the zone's boundary and a wave that doubles the cell are here the larger cell's, and no frequency counts as the crystal's value at one of those.", "The k-points can move a metal's low modes far: in our tests a denser mesh raised one by half in one metal, and made a large imaginary one real in another.", "A negative frequency is an imaginary one.", "Wavevectors q are in the reciprocal axes of the conventional cell.", "The remaining notes are on the crystal's structure and ground state.", "r²SCAN can give a metal moments that are too large, or that the real one lacks, and can choose the wrong order."], "caution": "Some of these results are doubtful; see the notes after them.", "structure": {"origin_choice": 2, "cell": {"a": 4.035, "c": 8.006}, "sites": [["Cr", "2c", 0.25, 0.25, 0.5314], ["Si", "2a", 0.75, 0.25, 0], ["P", "2c", 0.25, 0.25, 0.8554], ["O", "2b", 0.75, 0.25, 0.5]], "relaxed_in": "r²SCAN", "starting_structure": "a calculated one from the Open Quantum Materials Database"}, "values": {"has_imaginary_modes": true, "most_imaginary_frequency_cm-1": -51, "most_imaginary_at": "q = (1/4, 1/4, 0), in the larger cell", "highest_frequency_cm-1": 576, "dispersion_in_the_larger_cell_cm-1": {"(ζ, 0, 0)": {"ζ = 0": [0, 0, 0, 34, 35, 53, 54, 127, 134, 136, 144, 181, 184, 185, 191, 193, 194, 212, 212, 215, 242, 252, 260, 262, 274, 279, 282, 289, 316, 318, 328, 338, 340, 341, 343, 351, 375, 395, 426, 450, 458, 463, 471, 473, 484, 487, 561, 570], "ζ = 5/24*": [-8, 18, 26, 72, 77, 103, 117, 120, 121, 127, 167, 177, 181, 182, 189, 191, 204, 223, 224, 226, 241, 242, 252, 268, 269, 289, 292, 295, 305, 314, 330, 331, 338, 341, 344, 350, 368, 402, 437, 441, 442, 469, 478, 478, 503, 504, 557, 565], "ζ = 1/4*": [16, 28, 34, 81, 84, 115, 116, 117, 122, 126, 172, 175, 176, 182, 191, 194, 209, 224, 228, 231, 239, 242, 250, 266, 268, 292, 296, 299, 302, 308, 331, 332, 333, 338, 344, 349, 375, 403, 431, 434, 445, 470, 476, 479, 509, 512, 553, 561], "ζ = 1/2": [81, 81, 83, 83, 122, 122, 123, 123, 124, 124, 128, 128, 173, 173, 190, 190, 227, 227, 244, 244, 245, 245, 254, 254, 288, 288, 304, 304, 308, 308, 309, 309, 340, 340, 343, 343, 397, 397, 401, 401, 456, 456, 473, 473, 526, 526, 539, 539]}, "(ζ, ζ, 0)": {"ζ = 0": [0, 0, 0, 34, 35, 53, 54, 127, 134, 136, 144, 181, 184, 185, 191, 193, 194, 212, 212, 215, 242, 252, 260, 262, 274, 279, 282, 289, 316, 318, 328, 338, 340, 341, 343, 351, 375, 395, 426, 450, 458, 463, 471, 473, 484, 487, 561, 570], "ζ = 1/8*": [-45, 9, 19, 40, 89, 97, 116, 116, 122, 131, 155, 179, 184, 185, 193, 194, 199, 200, 219, 232, 242, 243, 263, 268, 278, 282, 284, 295, 306, 311, 326, 328, 341, 343, 349, 357, 365, 402, 440, 448, 450, 469, 475, 484, 494, 497, 558, 565], "ζ = 3/16*": [-55, -35, 30, 42, 109, 110, 115, 121, 127, 146, 169, 180, 181, 182, 196, 196, 201, 208, 218, 237, 241, 248, 263, 267, 276, 279, 284, 296, 298, 307, 323, 336, 339, 343, 345, 347, 387, 411, 426, 436, 463, 472, 475, 480, 512, 520, 544, 561], "ζ = 1/4": [-51, -51, 38, 38, 106, 106, 122, 122, 149, 149, 169, 169, 177, 177, 199, 199, 214, 214, 239, 239, 240, 240, 257, 257, 273, 273, 288, 288, 313, 313, 321, 321, 341, 341, 346, 346, 408, 408, 423, 423, 473, 473, 475, 475, 528, 528, 545, 545]}, "(0, 0, ζ)": {"ζ = 0": [0, 0, 0, 34, 35, 53, 54, 127, 134, 136, 144, 181, 184, 185, 191, 193, 194, 212, 212, 215, 242, 252, 260, 262, 274, 279, 282, 289, 316, 318, 328, 338, 340, 341, 343, 351, 375, 395, 426, 450, 458, 463, 471, 473, 484, 487, 561, 570], "ζ = 1/4*": [20, 21, 39, 42, 43, 48, 50, 112, 138, 143, 144, 179, 184, 188, 192, 192, 194, 211, 213, 214, 241, 252, 260, 262, 269, 280, 284, 290, 316, 319, 327, 335, 337, 340, 344, 350, 375, 390, 426, 452, 457, 464, 471, 473, 484, 487, 564, 569], "ζ = 1/2": [37, 37, 38, 39, 43, 51, 79, 85, 140, 144, 149, 177, 182, 191, 192, 192, 194, 211, 214, 214, 240, 252, 259, 262, 265, 281, 285, 290, 316, 320, 325, 328, 335, 340, 347, 350, 374, 386, 426, 455, 457, 464, 471, 474, 484, 488, 566, 569]}}, "density_of_states": {"bin_width_cm-1": 40, "percent_of_modes": [3, 5, 6, 8, 9, 10, 10, 11, 12, 2, 6, 8, 3, 5, 1], "percent_imaginary": 1.5}, "mean_frequency_cm-1": null, "zero_point_energy_meV_per_atom": null, "vibrational_entropy_J_per_K_mol_atoms": null, "isochoric_heat_capacity_J_per_K_mol_atoms": null}, "ground_state": {"method": "r²SCAN", "program": "our DFT code", "energy_above_hull_meV_per_atom": 685, "magnetic_order": "antiferromagnetic"}, "notes_on_the_results": {"notes": ["There are imaginary modes at 4 of the 8 wavevectors that were calculated. The lowest calculated mode is 51i cm⁻¹ at q = (1/4, 1/4, 0). It has 51% of its kinetic energy on Si and 48% on P. Si moves furthest. So in r²SCAN the crystal would distort at 0 K, but that functional can invent such a mode in a magnetic metal. In our test it gave a stable ferromagnet (hcp Co) a mode of about 250i cm⁻¹ in two codes, where PBEsol has a real one at 266 cm⁻¹.", "At Γ the optical modes are at 34, 35, 53, 54, 127, 134, 136, 144, 181, 184, 185, 191, 193, 194, 212, 212, 215, 242, 252, 260, 262, 274, 279, 282, 289, 316, 318, 328, 338, 340, 341, 343, 351, 375, 395, 426, 450, 458, 463, 471, 473, 484, 487, 561 and 570 cm⁻¹.", "On the zone's boundary, where a wave doubles the cell, the lowest mode at each point is 51i cm⁻¹ at q = (1/4, 1/4, 0), 47i cm⁻¹ at q = (1/4, 1/4, 1/2), 37 cm⁻¹ at q = (0, 0, 1/2), 62 cm⁻¹ at q = (1/2, 0, 1/2) and 81 cm⁻¹ at q = (1/2, 0, 0).", "The sums over the modes don't count as values, since they need every mode to be real. With every imaginary mode, which is 1.5% of all, taken as a real one of the same size, the sums over the zone give a mean frequency of 276 cm⁻¹, a zero-point energy of 51.4 meV per atom, and at 298 K an entropy of 24.7 and a heat capacity of 21.0 J/(K·mol of atoms).", "The forces are those of its calculated antiferromagnetic order at 0 K.", "The dispersion's lines are in the reciprocal axes of the conventional cell, and run from Γ up to the wave that doubles the cell in which modes are counted, so each point also has the modes that are folded onto it. A point with * is interpolated, which is least sure for the lowest branches, and can make a real mode imaginary. A mode with * that lies below the lowest calculated one may be the interpolation's own error. The moments make some equivalent directions unlike. Each line is only one of those, and its indices don't say which.", "The remaining notes are on the crystal's structure and ground state.", "The crystal's relaxation moved far from the starting structure.", "Another structure of this formula, one from OQMD in space group Pmc2_1, lies 292 meV per atom below the crystal.", "In its magnetic order, a distortion strains the crystal by up to 0.4%, which is averaged out in the structure that is given."]}, "run_times": {"this_property": ["Our DFT code, r²SCAN single point, 107 runs (spin-polarised): from 39 s (32 atoms, 96 k-points) to 8.8 min (64 atoms, 128 k-points) on 16 vCPUs, summing to 5.1 h.", "phonopy, phonon spectrum and thermal properties from given force constants (16 atoms): 1 s on 4 vCPUs (AMD EPYC).", "phonopy, phonon density of states from given force constants (16 atoms): 1 s on 4 vCPUs (AMD EPYC).", "phonopy, phonon dispersion from given force constants (16 atoms): 1 s on 4 vCPUs (AMD EPYC).", "Together these used 82 vCPU-hours."]}}